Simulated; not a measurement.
{"property": "adsorption energy beyond DFT", "adsorbate": "NH2", "adsorbate_name": "amino radical", "adsorbate_formula": "H2N", "surface": "bare θ-TaN(0001), ending in Ta", "series": ["Adsorption of NHx on bare θ-TaN(0001), ending in Ta, changing the number of H", "Adsorption of the radicals CH3, NH2, OH and F on bare θ-TaN(0001), ending in Ta, changing the element", "Adsorption of NH2 on the bare close-packed faces of TiN, TaN and WC, changing the compound"], "definition": "The energy of the slab with one adsorbate, less those of the relaxed clean slab and the free adsorbate, so that a negative one means binding. It has no zero-point, thermal or spin–orbit term.", "slab": "The slab was cut from the bulk crystal, with 7 atomic layers, and Ta outermost on both sides. The lowest 3 are held at the bulk's places. Its cell has 48 Ta and 36 N, and one adsorbate on one side, which is 1.12 per nm².", "structures": "A value beyond DFT is from single points on r²SCAN+rVV10's lattice and structures, and not at its own minimum. The structure with the adsorbate is the lowest found in which it stays whole, from poses that learned potentials proposed. Its N is bonded to 3 Ta of the surface, in a hollow with an atom of the next layer beneath it.", "methods": {"RPA": "Exact exchange and the RPA's correlation on PBEsol's orbitals, with PAW, cutoffs of 570 eV for the orbitals and 200 eV for the response, and the DFT code's own corrections for that cutoff and for the mesh. It takes the whole slab, without spin, in a cell 24 Å high, with a shifted 2×2 mesh, and the free adsorbate in a box, spin-polarised, with 1 unpaired electron. The slab has Fermi–Dirac smearing of 0.1 eV.", "the functionals": "Plane-wave PAW DFT, with a dipole correction and Gaussian smearing of 0.2 eV, extrapolated to none. r²SCAN+rVV10 relaxed the slabs at a cutoff of 570 eV with a shifted 2×2 mesh, and their energies are single points with a shifted 3×3 mesh. rev-vdW-DF2, vdW-DF2 and RPBE each relaxed the lowest structure and its references again, with no search of its own (so a looser form may be lower in it) and with the slab scaled to its own lattice, at 510 eV (570 for vdW-DF2). The free adsorbate is in a box, at Γ with 0.01 eV of smearing. The DFT code's cutoffs are the middle of a smooth edge, and its single points have its search for lower electronic states. The slab's runs have no spin, and that with the adsorbate was tested for a magnetic state."}, "known_errors": {"beyond DFT": "This sort of face and adsorbate is unchecked against measurements. In tests of convergence alone, a finer mesh or a higher response cutoff moved the RPA by 0.01 eV (1%) on average.", "the functionals": "Against 5 measured energies of small molecules on RuO₂, IrO₂ and TiN, r²SCAN+rVV10 failed our check. It missed them by 0.47 eV on average (41% of their mean), mostly binding too strongly. The other methods' errors in the energies were 31% in rev-vdW-DF2, 17% in vdW-DF2 and 36% in RPBE. Against the RPA on its own structures, on Cu, Ru, Mo and TiN, r²SCAN+rVV10 bound molecules more strongly by 0.42 eV on average (44%, in 38 cases), and atoms and radicals by 0.45 eV (12%, in 17). rev-vdW-DF2 did so by 21% and 13%. In 70 random cases, two searches that were at least as thorough as this one differed by over 0.05 eV in five (by up to 1.2 eV, or about 50%), and in a sixth only one of them found a minimum with the molecule whole. So a lower structure is missed in a few per cent or more. In 25 cases, 1.3 to 2 times the area moved the energy by 0.02 eV on average (1%), and 0.19 at most. On ten metallic faces two more held layers moved CO's and O's energies by 0.06 eV on average (2%), and by 0.13 at most."}, "notes": ["θ-TaN has the structure of WC, and isn't the usual hexagonal phase, ε. Barrier films are mostly cubic or amorphous.", "The energies here count from a higher, metastable form.", "In r²SCAN+rVV10 the search also met a lower product of a reaction, so the whole adsorbate is at best metastable."], "doubts": ["Some of these results are doubtful; see the notes after them."], "adsorption_energy_eV": {"RPA": -4.26, "r²SCAN+rVV10": -4.59, "rev-vdW-DF2": -4.48, "vdW-DF2": -3.84, "RPBE": -3.78}, "agreement": "All the methods agree on the sign.", "structure": {"about": "In Å, from the slab's nearest atom, with z along the outward normal.", "cell_ang": [[10.15, 0.0, 0.0], [-5.075, 8.79, 0.0], [0.0, 0.0, 26.0]], "adsorbate": ["N 0.80 1.38 1.45", "H 0.16 1.89 2.09", "H 1.56 1.08 2.09"], "nearest_atoms_of_the_slab": ["Ta 0.00 0.00 0.00", "Ta 2.59 1.53 -0.02", "Ta 0.03 3.01 -0.02", "N 0.87 1.50 -1.45", "Ta 2.58 -1.45 -0.02", "Ta -2.55 1.50 -0.02", "Ta 2.58 4.46 -0.02", "N 0.87 -1.43 -1.48", "N -1.68 0.04 -1.48", "N 3.41 0.04 -1.48"]}, "notes_on_the_results": {"doubts": ["In r²SCAN+rVV10, the DFT code gave the warning unconfirmed_nonmagnetic_state for the slab with the adsorbate."]}, "run_times": ["the RPA on PBEsol's orbitals, in the DFT code, 2 runs (84 to 87 atoms): 166 to 174 s each on one H100.", "the RPA on PBEsol's orbitals, for the free adsorbate, in the DFT code (3 atoms): 16 s on one H100."]}